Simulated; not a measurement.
{"formula": "La2MgPd4Ge3", "space_group": "P-4m2", "property": "electric field gradients and quadrupole couplings", "method": {"name": "r²SCAN", "program": "our DFT code", "known_error": "In our tests on 74 crystals, 83 quadrupole couplings of various elements lay typically 10% from the measured ones, and within 25% four times in five, though small ones can be far off."}, "notes": ["The gradients are for atoms at rest. Vzz is the tensor's principal value of largest size. A coupling is the size of eQVzz/h, for the isotope's tabulated quadrupole moment Q (Stone, IAEA, INDC(NDS)-0833, 2021). A site's number counts its element's sites in the structure's order."], "caution": "Some of these results are doubtful; see the notes after them.", "values": {"sites": {"La": {"Vzz_1e21_V_per_m2": -4.09, "asymmetry": 0.75, "Vzz_axis": "at right angles to c", "isotope": "139La", "quadrupole_coupling_size_MHz": 20.4, "highest_NQR_line_MHz": 4.1}, "Mg": {"Vzz_1e21_V_per_m2": 1.07, "asymmetry": 0.0, "isotope": "25Mg", "quadrupole_coupling_size_MHz": 5.14, "highest_NQR_line_MHz": 1.54}, "Pd1": {"Vzz_1e21_V_per_m2": 1.46, "asymmetry": 0.0, "isotope": "105Pd", "quadrupole_coupling_size_MHz": 23.3, "highest_NQR_line_MHz": 7.0}, "Pd2": {"Vzz_1e21_V_per_m2": 1.79, "asymmetry": 0.0, "isotope": "105Pd", "quadrupole_coupling_size_MHz": 28.6, "highest_NQR_line_MHz": 8.59}, "Pd3": {"Vzz_1e21_V_per_m2": 12.9, "asymmetry": 0.44, "isotope": "105Pd", "quadrupole_coupling_size_MHz": 207, "highest_NQR_line_MHz": 59.8}, "Ge1": {"Vzz_1e21_V_per_m2": -0.21, "asymmetry": 0.0, "isotope": "73Ge", "quadrupole_coupling_size_MHz": 1.01, "highest_NQR_line_MHz": 0.168}, "Ge2": {"Vzz_1e21_V_per_m2": -0.82, "asymmetry": 0.94, "isotope": "73Ge", "quadrupole_coupling_size_MHz": 3.89, "highest_NQR_line_MHz": 0.599}}}, "structure": {"cell": {"a": 4.349, "c": 10.439}, "sites": [["La", "2g", 0, 0.5, 0.2573], ["Mg", "1a", 0, 0, 0], ["Pd", "1c", 0.5, 0.5, 0.5], ["Pd", "1d", 0, 0, 0.5], ["Pd", "2g", 0, 0.5, 0.8654], ["Ge", "1b", 0.5, 0.5, 0], ["Ge", "2g", 0, 0.5, 0.6275]], "relaxed_in": "r²SCAN", "starting_structure": "a calculated one from the Alexandria database"}, "ground_state": {"method": "r²SCAN", "program": "our DFT code", "energy_above_hull_meV_per_atom": 33, "magnetic_order": "none"}, "notes_on_the_results": {"notes": ["The gradient at Pd1, Pd2 and Pd3 is what is left of large parts that cancel. In our repeats of gradients over 0.3 × 10²¹ V/m² that passed our other checks, our DFT code's and VASP's sizes differed by over a quarter at 3 of 36 sites of Pd and 12 of 55 of Pt.", "At Mg, Pd1, Pd2, Pd3, Ge1 and Ge2, a coarser mesh of k-points may change the gradient by up to a quarter, or by 0.04 × 10²¹ V/m² where it is small.", "Where the asymmetry is near 1, Vzz's sign and axis say little."]}, "run_times": {"this_property": ["Our DFT code, r²SCAN single point with electric field gradients, 2 runs (10 atoms): 19 s (968 k-points) and 21 s (1,960 k-points) on 16 vCPUs (AMD EPYC)."]}}